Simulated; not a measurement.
{"formula": "PuNi", "space_group": "Cmcm", "property": "relaxed structure and formation energy", "method": {"name": "r²SCAN", "program": "dft", "known_error": "On compounds of Pa to Cm in our tests, with or without rVV10, it missed over 50 measured formation enthalpies by 0.07 to 0.08 eV per atom and 147 volumes by 2.2% on average."}, "notes": ["The values with spin–orbit coupling rest on a further run, with no atom moved and the spins started along c. All the others leave it out. With Pa to Cm we haven't tested the coupling's effect on the formation energy against measurement, and it can differ much between functionals and between programs.", "The hull is built from a list of measured and predicted phases of these elements, in the same method. Most of those were relaxed by a learned potential and then loosely by DFT, which in a few left the potential's cell as it was.", "In our tests the cohesive energies of 22 transition metals missed by 0.4 eV per atom on average, and a compound carries its elements' errors in proportion.", "In our tests the cohesive energies of Th to Cm missed by up to 1 eV per atom.", "The density takes Pu's mass number as 244.", "The states at the Fermi level are averaged over about 0.1 eV.", "A partly filled 5f shell has several states in r²SCAN, and a calculation can end in one that is up to 0.1 eV per atom above the lowest, with another gap and another ranking of the magnetic orders. In our tests, r²SCAN's volumes for metals with moments on plutonium ran from 6% too small to 10% too large.", "The moments on plutonium are the spins alone, without the orbital moment, which opposes the spin and is usually as large or larger. The real moments on plutonium, and their order, may be quite different, and in many such metals they vanish. With five 5f electrons plutonium's real moment is about 1 μB at most, and with six it is zero, so a larger spin here doesn't mean a larger real moment.", "Plutonium has no stable isotope, so this crystal is radioactive.", "DFT can miss strong correlation in the 5f bands of plutonium, so the real states at the Fermi level may be quite different.", "r²SCAN can give a metal moments that are too large, or that the real one lacks, and can choose the wrong order."], "caution": "Some of these results are doubtful; see the notes after them.", "structure": {"cell": {"a": 3.66, "b": 11.001, "c": 3.897}, "sites": [["Pu", "4c", 0, 0.1458, 0.25], ["Ni", "4c", 0, 0.4326, 0.25]], "relaxed_in": "r²SCAN", "before_relaxation": {"source": "a calculated one from the Materials Project", "space_group": "Cmcm", "cell": {"a": 3.59, "b": 10.347, "c": 4.179}, "sites": [["Pu", "4c", 0, 0.1462, 0.25], ["Ni", "4c", 0, 0.429, 0.25]]}}, "values": {"formation_energy_eV_per_atom": -0.205, "energy_above_hull_meV_per_atom": 29, "cohesive_energy_eV_per_atom": 4.15, "band_gap_eV": 0.0, "states_at_fermi_level_per_eV_per_atom": 1.56, "unenhanced_sommerfeld_coefficient_mJ_per_K2_per_mol_of_atoms": 3.67, "density_g_per_cm3": 12.82, "volume_Å3_per_atom": 19.61, "magnetic_order": "ferromagnetic", "kind_of_order_is_decided_in_this_method": true, "net_moment_μB_per_formula_unit": 5.54, "formation_energy_with_spin_orbit_eV_per_atom": -0.233, "band_gap_with_spin_orbit_eV": 0.0, "states_at_fermi_level_with_spin_orbit_per_eV_per_atom": 1.64, "dimensions_of_bonding": 3, "is_polar": false, "nearest_neighbours_Å": {"Ni–Ni": 2.45, "Pu–Ni": 2.81}, "neighbours": {"Pu": "7 Ni (4 at 2.81, 2 at 2.98 and 1 at 3.15 Å) and 4 Pu at 3.52 Å", "Ni": "2 Ni at 2.45 Å (105° apart) and 7 Pu (4 at 2.81, 2 at 2.98 and 1 at 3.15 Å)"}, "lowest_mixture_of_other_formulas": [{"formula": "PuNi2", "space_group": "Fd-3m", "share_of_atoms": 0.75, "formation_energy_eV_per_atom": -0.304}, {"formula": "Pu", "space_group": "C2/m", "share_of_atoms": 0.25, "formation_energy_eV_per_atom": -0.025, "lies_below_the_elements_reference": true, "structure_is_from": "the Materials Project"}], "energy_above_that_mixture_meV_per_atom": 29}, "measured": ["Measured: density 12.9 g/cm³ (TlI type, X-ray)."], "notes_on_the_results": {"notes": ["DFT reaches this structure both by itself and after a learned potential has taken the relaxation's first steps. No distortion of lower symmetry was looked for, except any that an order of spins or orbitals brings, so the crystal may be unstable against one.", "The formation energy is relative to distorted δ-Pu (not its usual form, antiferromagnetic in r²SCAN, unlike the real metal) and ferromagnetic fcc Ni.", "Another structure of this formula, one built by analogy with a form of ThNi, in space group Pnma, lies 5 meV per atom above the crystal, which counts as a tie, and has nearly the same volume."]}, "run_times": {"relaxation_and_ground_state": ["r²SCAN single point, 9 runs (spin-polarised): from 19 s (4 atoms, 120 k-points) to 99 s (8 atoms, 270 k-points, light settings) on 4 vCPUs (AMD EPYC), summing to 9.4 min.", "r²SCAN single point, 7 runs (8 atoms, spin-polarised): from 27 s (288 k-points, light settings) to 85 s (560 k-points) on 16 vCPUs (AMD EPYC), summing to 6.3 min.", "r²SCAN single point (16 atoms, 192 k-points, spin-polarised, light settings): 9.4 min on 32 vCPUs (AMD EPYC).", "r²SCAN relaxation, 6 runs (spin-polarised): from 62 s (8 atoms, 240 k-points, 2 steps) to 21 min (8 atoms, 240 k-points, 21 steps) on 16 vCPUs (AMD EPYC), summing to 39 min.", "r²SCAN relaxation, 2 runs (4 atoms, 200 k-points, spin-polarised): 44 s (2 steps) and 3.4 min (8 steps) on 4 vCPUs (AMD EPYC).", "r²SCAN relaxation, with its SCF unconverged (8 atoms, 240 k-points, spin-polarised): 51 s on 16 vCPUs (AMD EPYC).", "r²SCAN single point with band energies (4 atoms, 2,700 k-points, bands at 447 k-points, spin-polarised): 58 s on 16 vCPUs (AMD EPYC).", "r²SCAN single point with density of states (4 atoms, 1,944 k-points, spin-polarised): 87 s on 16 vCPUs (AMD EPYC).", "r²SCAN+SOC single point with density of states (4 atoms, 1,944 k-points): 5.7 min on 16 vCPUs (AMD EPYC).", "Together these used 20 vCPU-hours."]}}